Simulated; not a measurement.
{"film": "amorphous In–Ga–Zn oxide (In:Ga:Zn = 2:1:2)", "defect": "a doubly ionised oxygen vacancy", "series": "Oxygen vacancies in whole cells of amorphous In–Ga–Zn oxides, from film to film", "method": "Plane-wave PAW DFT in our DFT code, at the one k-point (¼, ¼, ¼) and at the film's own fixed lattice. r²SCAN found the structures, with the middle of a smooth cutoff at 330 eV in the searches and then at 540 eV. HSE06, DD-PBE0 and HISS are single points at those structures, at 510 eV. DD-PBE0 has 1/ε∞ = 0.265 of exact exchange, by the film's calculated ε∞, and HISS is a double range-separated hybrid. An even number of electrons was relaxed without spin, and then tested for a lower magnetic state in r²SCAN, but not in the hybrids. \"HSE06, relaxed\" has each structure converged again in HSE06. The search alone was at the k-point (½, ½, ½). A site is named by the metals about its O in the perfect film. A vacancy's site is the O's place that is left over when all O are matched to those by the least movement. The vacancy was relaxed at every O, and again with each near O halfway into it. Further starts came from a learned potential, which relaxed nine hard shakes at every O, and annealed the 16 lowest sites for 16 ps at up to 900 K. The neutral vacancy was relaxed at every O and about the lowest ionised forms, with metals drawn together, but had no anneal of its own, which may raise the level. A neutral form counts only if it keeps its electrons, though one that gives them to the conduction band may lie lower. A minimum or a hop wasn't kept if its atoms that move over 0.5 Å (16 or more, for a neutral form) form a chain across the cell, and so join their own images. A glass can relax for good when it's disturbed. So at low or limiting minima the defect was undone and the film relaxed, and any gain of over 0.05 eV was added back there, and at each minimum that is nearer to that film than to the first. That test can miss a gain, so a low site may still owe some of its depth to one. It can also find a gain that a form hadn't taken, which puts that form too high. A vacancy's O was put back in its own place and in other holes, 24 of them for the lowest sites. A minimum's chain across the cell was counted from the first film. But once the search had ended, up to two refused minima of charge +2 were tested further, if they lay over 0.05 eV under the lowest and had no chain as counted from a film that had relaxed for good. Each was kept if it stayed that low after more tests for a gain, and also after allowing for its change against plain vacancies in a cell four times as large. A gain that those tests found was also added back at any kept minimum that is nearer to its film than to every earlier one. The table's energies are r²SCAN single points at 540 eV on the search's structures. An O's lowest minimum may also be one that the search for hops came upon, and the low sites were searched hardest. The cell's lowest were relaxed again at 540 eV. A linear fit of ours, of the hybrids' energies to interatomic distances, then picked any further minima of charge +2 that a hybrid might put under the lowest, and up to three of those were converged too. One was passed over if it lay in another relaxed film, or if its own or a neighbour's undoing showed a gain in r²SCAN, or by that fit one of over half its depth in a hybrid. No value is the fit's. A formation energy has the Fermi level at the same method's conduction edge, with the atoms at rest, counts O from ½O₂ and H from ½H₂, and has Kumagai and Oba's correction for a charge's images, as the mean over the cell's converged structures at that charge. The level is the Fermi level at which the lowest forms that were found at the two charges tie, wherever they lie in the cell. It's counted from that edge, so one in the gap is negative. Lengths, charges and harmonic wavenumbers are r²SCAN's. In, Ga and Zn count as bonded to O within 2.65, 2.35 and 2.5 Å, and to H within 2.45, 2.2 and 2.25. A bond to O is broken or made if it passes that by 0.15 Å on both sides.", "film's_making": "The film is modelled by 7 cubic, periodic and stoichiometric cells of 161 atoms, with no surface and no hydrogen of their own. A learned potential cooled each from a melt, at 10 K/ps from 1,900 to 700 K, at no pressure. 1 more of this film's cells was dropped for beginning to crystallise. r²SCAN relaxed the cells to zero pressure, though a cube keeps a shear stress of about 1 GPa, and aged them: it put a vacancy (neutral, and +2) or a proton at each O, or a hydride beside each metal atom, relaxed, undid that and relaxed again, and kept any form that was over 0.04 eV lower with no O–O or metal–metal bond. A wider search can still find lower ones. A sputtered or ALD film isn't made so, and its structure may differ.", "known_errors": "In six cells of different compositions, r²SCAN's search for the ionised vacancy went on with more starts at every O, about 65% more hops and a longer anneal at 1,000 K, which lowered the lowest site in two, by 0.05 and 0.15 eV (2 and 10% of the long-range barrier). None of those cells was of lowered density. A minimum that is nearer to several relaxed films than to the first takes the greatest of their gains, which may be too much. At the search's own sites every method takes r²SCAN's gain, which the lowest has in about a third of the cells. Some of a site's depth in a hybrid may be a gain of the film's that r²SCAN lacks. The remaining tests were of defects at single sites in such films. Forms in five compositions were relaxed again in cells eight times as large, in r²SCAN at the lower cutoff and with no new search. Some bare vacancies then gave their electrons to the band, and fell by 0.4 to 1.5 eV (30% of r²SCAN's gap or more), so the small cell can hold forms that a film wouldn't. They were all three neutral ones whose filled level lay within 0.3 eV of the conduction edge, three of 13 from there to 0.7, and seven of nine at +1 within 0.6, but none of 13 deeper forms. With electrons kept at the defect, 39 levels moved by 0.05 eV (root mean square; 4% of that gap), and 81 formation energies by 0.06, but 20 others, in which more than five atoms move over 0.5 Å, by 0.18 (15%). At the same structures, 16 r²SCAN levels differed in VASP by 0.04 eV, and 40 formation energies by 0.07 (root mean squares; 3 and 5% of the gap). From each method's conduction edge, 29 levels lay on average 0.57 eV higher in r²SCAN than in the RPA with G₀W₀'s edge, and 0.40 higher in HSE06 (19 and 14% of G₀W₀'s gap). DD-PBE0's and HISS's differed from the RPA's by 2 and 5% of it (root mean squares), though their gaps are 17% wider.", "lab_check": "We found no measured thermodynamic level or formation energy of this defect in an amorphous film, so those and their trends with composition are unchecked. In crystalline ZnO, each method makes the vacancy deep, with no stable +1 charge, as is observed. Its filled level's depth there was 32% (1.0 eV) less than its absorption peak's energy in HSE06, which misses our bar of 0.8 eV, and 9 to 11% less in DD-PBE0 and HISS. With no bar set, 53 neutral vacancies' filled levels in amorphous InGaZnO₄ were compared with the mean optical depths of states in two sorts of transistor, which were put down to vacancies only by comparison with DFT. On average HSE06's were 17 and 31% too shallow, DD-PBE0's 36 and 13% too deep, and HISS's within 15%. HSE06's gap of amorphous InGaZnO₄ is 21% under measured ones, and DD-PBE0's and HISS's are 8 to 9% over.", "cell": {"name": "cell 6", "atoms": "In28 Ga14 Zn28 O91", "side_Å": 12.82, "film's_density_g/cm³": 6.03, "defects_per_cm³": "5e+20"}, "table_in_r²SCAN": {"columns": "the O that was taken out and its metals; after a plain relaxation, the O whose place is vacant, the furthest move of an atom in Å and the energy; and the energy of the lowest minimum that was found with the first O's place vacant. Energies are in eV, over the table's lowest.", "rows": ["70 In2Zn2 70 1.0 2.13 1.96", "71 InGaZn 71 1.1 1.75 1.74", "72 In3Zn 72 0.8 2.67 2.67", "73 Ga2Zn 73 1.1 1.60 1.60", "74 InGaZn 74 1.1 1.52 1.52", "75 GaZn2 75 1.1 3.26 3.26", "76 In2GaZn 76 0.7 1.06 0.68", "77 InGa2 77 1.2 3.31 3.29", "78 InZn3 78 1.5 2.32 1.85", "79 In2Zn 79 0.8 2.04 1.98", "80 In2Zn 80 1.0 0.00 0.00", "81 In3Zn 80 2.8 0.00 2.02", "82 InGaZn 82 0.6 1.88 1.88", "83 Ga2Zn2 83 0.7 1.23 0.97", "84 In2Zn2 84 0.9 1.67 1.43", "85 InGaZn 85 0.8 2.02 1.52", "86 In3Ga 86 1.0 3.15 2.85", "87 In3Zn 87 0.6 3.26 3.20", "88 In2GaZn 102 2.5 2.21 3.46", "89 In2Zn2 89 0.8 2.25 2.05", "90 In2Ga 142 2.0 0.73 1.75", "91 InGaZn2 91 0.9 3.36 3.34", "92 InGaZn2 92 0.9 1.69 1.25", "93 In2Zn 93 0.8 1.90 0.75", "94 In3 94 1.0 1.41 1.03", "95 In3Ga 95 0.7 2.94 2.94", "96 Zn4 96 1.3 2.19 2.19", "97 InGa2 97 1.1 2.38 2.27", "98 In2Zn 80 2.7 0.00 none", "99 InZn2 99 0.5 1.62 1.58", "100 InZn3 100 1.1 1.83 1.49", "101 InGaZn2 101 1.5 1.94 0.93", "102 InZn3 102 0.7 2.21 1.29", "103 In3Zn 103 0.8 1.93 1.93", "104 In3 104 0.8 2.46 2.46", "105 InGa2 105 1.1 1.50 1.45", "106 In2Zn2 106 0.9 1.61 1.61", "107 In2Zn2 107 0.8 1.91 1.91", "108 In2Zn 108 0.6 2.10 1.56", "109 Ga2Zn 109 1.3 1.93 1.93", "110 GaZn3 110 0.7 2.16 2.15", "111 InGaZn 111 0.7 2.21 2.14", "112 InGaZn2 112 1.2 1.96 1.38", "113 Ga2Zn2 113 0.8 2.32 1.90", "114 In3Zn 114 1.0 1.61 1.10", "115 In2Zn 80 2.9 0.00 0.97", "116 GaZn2 83 2.0 0.97 1.61", "117 In2Zn 117 0.5 1.90 1.90", "118 InZn2 118 0.8 2.89 2.89", "119 InGaZn 119 0.7 2.70 2.70", "120 In3Zn 120 0.5 2.94 2.94", "121 In2Ga 80 2.7 0.15 none", "122 In2Ga 122 1.1 2.06 2.06", "123 In2Ga 123 0.8 2.08 1.56", "124 InGaZn2 124 0.7 1.52 1.35", "125 In3Zn 125 0.9 2.24 2.18", "127 InGa2 127 1.0 1.50 1.43", "128 GaZn2 128 0.6 1.85 1.85", "129 In2Zn 142 2.4 0.73 2.77", "130 In2Ga 130 0.4 2.88 1.82", "131 In2Ga2 131 0.6 3.04 2.24", "132 In4 132 0.6 3.06 3.06", "133 In3Zn 133 1.4 0.52 0.52", "134 In3Zn 134 0.8 2.35 2.35", "135 In2Zn 135 1.0 1.36 1.35", "136 InZn3 136 1.2 1.59 1.31", "137 In2Ga2 137 0.8 1.91 1.28", "138 In3Zn 138 0.5 1.89 1.89", "139 In2GaZn 139 1.3 1.14 0.93", "140 In3Zn 140 1.1 2.69 2.30", "141 GaZn3 141 0.7 1.86 1.46", "142 In2GaZn 142 1.0 0.73 0.41", "143 In3Zn 143 1.7 1.97 1.97", "144 InGaZn2 144 0.5 2.42 1.16", "145 InGaZn2 145 0.7 2.87 2.67", "146 In3Zn 146 0.9 2.28 2.24", "147 Ga2Zn 147 1.4 1.84 1.84", "148 GaZn2 148 0.6 3.35 3.33", "149 In2Zn 149 1.0 1.55 1.50", "150 InGaZn2 150 0.8 2.30 2.06", "151 InGaZn 151 0.9 2.60 2.60", "152 In3Zn 152 1.1 1.41 1.12", "153 InGaZn2 153 1.6 2.16 2.14", "154 InGaZn2 154 0.6 2.80 2.20", "155 InGaZn2 127 2.3 1.50 2.22", "156 InGaZn 92 2.0 1.69 1.93", "157 In3Zn 157 0.6 1.50 1.50", "158 GaZn2 158 1.1 2.34 2.34", "159 In2GaZn 159 1.0 1.23 1.23", "160 In2Zn2 160 1.4 2.09 1.97"], "after_a_plain_relaxation": {"mean_eV": 1.93, "standard_deviation_eV": 0.77, "mean_by_metals_eV": {"In2Zn": "1.16 at 10 sites", "In2GaZn": "1.27 at 5 sites", "In2Ga": "1.58 at 5 sites", "Ga2Zn": "1.79 at 3 sites", "In2Zn2": "1.94 at 6 sites", "In3Zn": "1.95 at 15 sites", "InZn3": "1.99 at 4 sites", "InGaZn": "2.05 at 8 sites", "InGa2": "2.17 at 4 sites", "InGaZn2": "2.23 at 11 sites", "GaZn2": "2.36 at 5 sites"}}}, "O_whose_plain_relaxation_failed_or_spanned_the_cell": {"InGaZn2": 1}, "cell's_gap_eV": {"r²SCAN": 1.3, "HSE06": 2.38, "DD-PBE0": 3.22, "HISS": 3.32}, "lowest_at_charge_+2": [{"its_metals_in_the_perfect_film_(and_how_many_O_each_has)": "Zn at 1.98 Å (4 O), In at 2.13 Å (6 O), In at 2.14 Å (5 O)", "film's_change": {"furthest_move": "O by 1.22 Å", "move_over_0.5_Å": "1 O and 1 In", "bonds_broken": "1 Zn–O", "bonds_made": "2 In–O and 1 Zn–O"}, "atoms_within_3.5_Å_xyz": "Zn 0.94 0.13 -2.07; O -2.07 -0.68 0.83; O 0.50 1.46 1.80; O 0.32 1.92 -1.47; In -0.45 -2.40 0.12; In -0.80 0.01 2.43; O 1.25 -2.19 -0.98; O 0.04 -1.89 2.08; O 2.70 -0.37 1.17; In 0.03 3.01 0.51; O -0.59 -0.87 -2.91; In -3.17 1.04 0.26", "formation_energy_eV": {"r²SCAN": 1.39, "HSE06": 1.67, "DD-PBE0": 2.43, "HISS": 2.72}}, {"its_metals_in_the_perfect_film_(and_how_many_O_each_has)": "Zn at 1.98 Å (4 O), In at 2.13 Å (6 O), In at 2.14 Å (5 O)", "film's_change": {"furthest_move": "In by 0.97 Å", "move_over_0.5_Å": "1 In", "bonds_made": "2 In–O and 1 Zn–O"}, "atoms_within_3.5_Å_xyz": "Zn 0.95 0.14 -2.06; O -2.13 -0.72 0.76; In -0.48 -2.34 0.12; O 0.37 1.92 -1.45; O 1.25 -2.15 -0.95; In -1.05 -0.02 2.45; O 2.42 -0.15 1.15; O -0.01 -1.80 2.10; O -0.59 1.94 2.13; O -0.59 -0.87 -2.88; In -0.04 3.07 0.49; In -3.13 1.08 0.21; Zn 1.87 -1.39 2.55; O -2.02 2.82 -0.11", "formation_energy_eV": {"r²SCAN": 1.39, "HSE06": 1.63, "DD-PBE0": 2.37, "HISS": 2.63}, "notes": ["Converging it again in HSE06 moved an atom by 0.6 Å, to another structure, so that has no value."]}, {"its_metals_in_the_perfect_film_(and_how_many_O_each_has)": "Zn at 1.98 Å (4 O), In at 2.13 Å (6 O), In at 2.14 Å (5 O)", "film's_change": {"furthest_move": "In by 0.95 Å", "move_over_0.5_Å": "1 In and 1 O", "bonds_made": "3 In–O and 1 Zn–O"}, "atoms_within_3.5_Å_xyz": "Zn 0.97 0.16 -2.07; O -2.11 -0.74 0.77; In -0.50 -2.32 0.13; O 0.38 1.93 -1.45; O 1.22 -2.16 -0.95; O 2.41 -0.16 1.16; In -1.04 -0.03 2.47; O -0.01 -1.82 2.12; O -0.57 1.93 2.15; O -0.55 -0.81 -2.89; In -0.03 3.05 0.50; In -3.13 1.05 0.22; O -2.02 2.80 -0.06; Zn 1.87 -1.41 2.55", "formation_energy_eV": {"r²SCAN": 1.41, "HSE06": 1.68, "DD-PBE0": 2.43, "HISS": 2.72}}, {"its_metals_in_the_perfect_film_(and_how_many_O_each_has)": "Zn at 1.98 Å (4 O), In at 2.13 Å (6 O), In at 2.14 Å (5 O)", "film's_change": {"furthest_move": "O by 1.19 Å", "move_over_0.5_Å": "1 O and 2 In", "bonds_broken": "1 In–O and 1 Zn–O", "bonds_made": "4 In–O and 1 Zn–O"}, "atoms_within_3.5_Å_xyz": "Zn 1.02 0.10 -2.04; O 0.25 1.84 -1.42; O -2.10 -0.64 0.83; O 0.48 1.49 1.83; In -0.46 -2.41 0.11; In -0.81 0.03 2.43; O 1.21 -2.13 -1.03; O 0.03 -1.87 2.06; O 2.67 -0.35 1.13; O -0.63 -0.64 -2.90; In 0.04 3.05 0.53; In -3.19 1.06 0.32; Zn 1.93 -1.46 2.49", "formation_energy_eV": {"r²SCAN": 1.42, "HSE06": 1.73, "DD-PBE0": 2.49, "HISS": 2.83}}, {"its_metals_in_the_perfect_film_(and_how_many_O_each_has)": "Zn at 1.98 Å (4 O), In at 2.13 Å (6 O), In at 2.14 Å (5 O)", "film's_change": {"furthest_move": "In by 0.93 Å", "move_over_0.5_Å": "1 In and 1 O", "bonds_broken": "1 Ga–O", "bonds_made": "2 In–O and 2 Zn–O"}, "atoms_within_3.5_Å_xyz": "Zn 0.94 0.17 -2.06; O -2.13 -0.72 0.76; O 0.30 1.88 -1.43; In -0.47 -2.34 0.10; In -1.04 0.01 2.43; O 2.40 -0.10 1.19; O -0.01 -1.78 2.08; O 1.31 -2.26 -0.91; O -0.51 1.95 2.09; O -0.59 -0.91 -2.86; In -0.01 3.04 0.39; In -3.15 1.07 0.21; Zn 1.85 -1.38 2.57", "formation_energy_eV": {"r²SCAN": 1.48, "HSE06": 1.66, "DD-PBE0": 2.4, "HISS": 2.59}, "notes": ["The fit picked this site."]}], "lowest_at_charge_0,_from_211_starts": [{"trapped_electrons": {"closest_of_those_metals": "In–In at 2.81 Å, against 3.61 in the perfect film"}, "film's_change": {"furthest_move": "In by 0.62 Å", "move_over_0.5_Å": "1 In and 1 O", "bonds_made": "1 In–O and 1 Zn–O"}, "atoms_within_3.5_Å_xyz": "In 0.61 -0.33 -1.27; In -0.28 -1.43 1.16; Zn -1.73 1.21 0.24; O -1.45 0.21 1.93; O 1.36 1.53 -1.83; O -1.62 1.59 -1.69; O 1.36 -1.40 2.51; O -0.43 -0.95 -3.02; O 1.93 -1.96 -1.89; O 0.60 -3.26 0.48", "formation_energy_eV": {"r²SCAN": 2.59, "HSE06": 2.46, "DD-PBE0": 2.51, "HISS": 2.99}}, {"trapped_electrons": {"closest_of_those_metals": "In–In at 2.81 Å, against 3.61 in the perfect film"}, "film's_change": {"furthest_move": "In by 0.61 Å", "move_over_0.5_Å": "1 In", "bonds_made": "1 Zn–O"}, "atoms_within_3.5_Å_xyz": "In 0.60 -0.33 -1.28; In -0.27 -1.42 1.16; Zn -1.71 1.19 0.23; O -1.44 0.20 1.94; O 1.37 1.53 -1.83; O -1.61 1.60 -1.70; O 1.36 -1.39 2.52; O -0.44 -0.93 -3.02; O 1.93 -1.96 -1.90; O 0.63 -3.25 0.51", "formation_energy_eV": {"r²SCAN": 2.6, "HSE06": 2.44, "DD-PBE0": 2.48, "HISS": 2.9}}], "methods_agree_on_its_sign": true, "notes": ["In the search, the defect was undone at 69 minima of charge +2, and gains of up to 0.34 eV were added back at 190 of all 563.", "Of the minima that the fit picked, 1 was converged and kept."], "run_times": ["rough r²SCAN relaxations of a search, in our DFT code, 113 runs (160 atoms): 122 to 1,181 s each on 4 vCPUs (AMD EPYC, Intel Xeon).", "relaxations with a learned potential, and not DFT, 2 runs (160 atoms): 54 to 65 s each on one shared H100.", "anneals by molecular dynamics, and relaxations with a learned potential, and not DFT, 2 runs (160 atoms): 331 to 431 s each on one shared H100.", "r²SCAN single points at the search's sites, with the search for lower states, in our DFT code, 6 runs (160 atoms): 76 to 92 s each on one H200.", "r²SCAN relaxation and single point, in our DFT code, 3 runs (160 atoms): 189 to 219 s each on 8 vCPUs (AMD EPYC, Intel Xeon).", "single points in HSE06, DD-PBE0, HISS, with the search for lower states, in our DFT code (160 atoms): 1,761 s on 16 vCPUs (AMD EPYC).", "HSE06 relaxation and single point, in our DFT code (160 atoms): 361 s on 16 vCPUs (AMD EPYC).", "single points in HSE06, DD-PBE0, HISS, with the search for lower states, in our DFT code, 3 runs (160 atoms): 41 to 60 s each on one H100.", "HSE06 relaxation and single point, in our DFT code, 2 runs (160 atoms): 23 to 26 s each on one H100.", "r²SCAN relaxation and single point, in our DFT code, 10 runs (160 to 161 atoms): 11 to 14 s each on one H200.", "single points in HSE06, DD-PBE0, HISS, with the search for lower states, in our DFT code, 18 runs (160 to 161 atoms): 35 to 54 s each on one H200.", "HSE06 relaxation and single point, in our DFT code, 10 runs (160 to 161 atoms): 20 to 27 s each on one H200.", "rough r²SCAN relaxations of a search, in our DFT code (161 atoms): 39 s on 8 vCPUs (AMD EPYC).", "single points in r²SCAN, HSE06, DD-PBE0, HISS, with the search for lower states, in our DFT code (161 atoms): 153 s on one H200.", "single points in HSE06, with the search for lower states, in our DFT code (161 atoms): 38 s on one H200.", "the whole cell's rough r²SCAN force constants, by finite differences, in our DFT code, 17 runs (160 atoms): 102 to 151 s each on one H200.", "r²SCAN saddle search and single point, in our DFT code, 8 runs (160 atoms): 12 to 14 s each on one H200.", "HSE06 saddle search and single point, in our DFT code, 7 runs (160 atoms): 26 to 34 s each on one H200.", "the molecule O₂ in each method, in our DFT code (2 atoms): 48 s on one H200.", "r²SCAN saddle search and single point, in our DFT code (160 atoms): 261 s on 8 vCPUs (Intel Xeon).", "HSE06 saddle search and single point, in our DFT code (160 atoms): 27 s on one H100.", "the whole cell's rough r²SCAN force constants, by finite differences, in our DFT code, 2 runs (160 atoms): 133 to 145 s each on one H100."]}